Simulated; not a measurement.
{"formula": "ZrFe3B2", "space_group": "P6/mmm", "property": "magnetic ground state among collinear orders", "method": {"name": "r²SCAN", "program": "dft", "known_error": "On metals of V to Ni other than oxides and halides in our tests, it told rightly whether a magnet has a net moment or is an antiferromagnet in 82 of 96, made strong magnets' net moments 14% too large on average, and gave moments to 13 of 22 that have no magnetic order. Its competing phases and elements may have used any of our builds. Put on one zero, their energies agreed within 0.13 meV per atom in nine of ten, but about one magnetic run in fifty ended in another state."}, "notes": ["The moments are spins alone, and a site's is that within a sphere whose radius is about 0.4 of its atom's shortest bond.", "r²SCAN puts the magnetic metals Cr, Fe and Co too low in energy beside many of their compounds, so one that has been made can seem unstable, most of all where that element is among its competing phases.", "Plain r²SCAN's moments in the antiferromagnetic metals that we tested were about right where the measured ones are large, but 1 to 2 μB too high where those are about 2 μB or less. Plain r²SCAN also gives moments, small or large, to many metals that have no magnetic order."], "caution": "Some of these results are doubtful; see the notes after them.", "structure": {"cell": {"a": 4.828, "c": 3.192}, "sites": [["Zr", "1a", 0, 0, 0], ["Fe", "3g", 0.5, 0, 0.5], ["B", "2c", "1/3", "2/3", 0]], "relaxed_in": "r²SCAN", "starting_structure": "a calculated one, made by putting other elements into a structure from the Materials Project or the Crystallography Open Database and relaxing it with the learned potential PET-OMat"}, "values": {"magnetic_order": "antiferromagnetic", "kind_of_order_is_decided_in_this_method": true, "net_moment_μB_per_formula_unit": 0.0, "site_moments_μB": {"Fe": [1.82, -1.82]}, "list_of_orders": [{"order": "the ground state's order (spins opposed in none of the Fe–Fe pairs at 2.44 Å, all at 3.09 Å and none at 4.22 Å)", "energy_meV_per_magnetic_atom": -0.3}, {"order": "parallel spins (1.4 μB on Fe)", "energy_meV_per_magnetic_atom": 0}, {"order": "spins opposed in 1/3 of the Fe–Fe pairs at 2.44 Å, none at 3.09 Å and 2/3 at 4.22 Å", "energy_meV_per_magnetic_atom": 57}, {"order": "spins opposed in 2/3 of the Fe–Fe pairs at 2.44 Å, none at 3.09 Å and 2/3 at 4.22 Å", "energy_meV_per_magnetic_atom": 63}]}, "ground_state": {"method": "r²SCAN", "program": "dft", "energy_above_hull_meV_per_atom": 223}, "notes_on_the_results": {"notes": ["By their coarse meshes of k-points, the list's energies can be several meV off.", "Another structure of this formula, one built by analogy in space group R-3m, lies 24 meV per atom below the crystal.", "Spins are parallel out to 2.41 Å, and opposed in all of the Fe–Fe pairs at 3.19 Å and in all at 4.00 Å. The spins form alternating (001) layers, 3.2 Å apart.", "This is the lowest state found from 15 collinear starts. The list's distances and energies, per Fe, are from rougher runs with fewer k-points, on the structure to which parallel spins first relaxed. With the two compared states relaxed and with the full k-points, this state lies 4.7 meV per Fe below parallel spins. The list leaves out further states, from +85 up."]}}